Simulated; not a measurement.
{"formula": "MoCo2Pt", "space_group": "I-4m2", "property": "plasma frequency and Fermi velocity", "method": {"name": "r²SCAN", "program": "The DFT code and BoltzTraP2 26.3.1", "known_error": "In our tests on 28 metals, its plasma frequencies missed the measured ones by 13% in the median and were mostly too high, most of all in the magnets Fe and FeSn, at 1.7 and 2.6 times the measured."}, "notes": ["BoltzTraP2 interpolated the bands from 330 irreducible k-points. The sums over the Fermi surface are at 300 K, without spin–orbit coupling. The plasma frequency is Drude's, unscreened. All electrons are taken to have one mean free path λ, which isn't calculated. Correlations that make electrons heavier are left out.", "These are the figures of the magnetic order that is given, and can change much with that order.", "The remaining notes are on the crystal's structure and ground state.", "r²SCAN puts the magnetic metals Cr, Fe and Co too low in energy beside many of their compounds, so one that has been made can seem unstable, most of all where that element is among its competing phases.", "r²SCAN can give a metal moments that are too large, or that the real one lacks, and can choose the wrong order."], "structure": {"cell": {"a": 3.713, "c": 7.574}, "sites": [["Mo", "2a", 0, 0, 0], ["Co", "2b", 0, 0, 0.5], ["Co", "2c", 0, 0.5, 0.25], ["Pt", "2d", 0, 0.5, 0.75]], "relaxed_in": "r²SCAN", "starting_structure": "a calculated one from the Alexandria database"}, "values": {"plasma_frequency_eV": 3.95, "rms_fermi_velocity_1e5_m_per_s": 3.96, "resistivity_times_mean_free_path_1e-16_ohm_m2": 13.7, "lowest_plasma_frequency_eV": 3.36, "highest_plasma_frequency_eV": 4.21, "resistivity_times_mean_free_path_along_best_axis_1e-16_ohm_m2": 11.8, "resistivity_times_mean_free_path_along_worst_axis_1e-16_ohm_m2": 20.0, "spin_polarisation_of_current_percent": -6}, "ground_state": {"method": "r²SCAN", "program": "dft", "energy_above_hull_meV_per_atom": 116, "magnetic_order": "ferromagnetic"}, "notes_on_the_results": {"notes": ["The plasma frequency is 4.21 eV in the ab plane and 3.36 along c, with a root mean square of 3.95.", "The resistivity times λ is 11.8 × 10⁻¹⁶ Ω m² in the ab plane and 20.0 along c, with a harmonic mean of 13.7.", "The mean plasma frequency is 2.71 eV for the majority spin and 2.87 eV for the minority spin, which add in squares. In these sums the two spins have 0.31 and 0.19 states per eV and atom, with root-mean-square velocities of 3.46 and 4.67 × 10⁵ m/s. With one relaxation time, the current's spin polarisation is 6%, in favour of the minority spin."]}, "run_times": {"this_property": ["r²SCAN single point with band energies, 3 runs (4 atoms, 4,800 k-points, spin-polarised): from 16 s (bands at 330 k-points) to 28 s (bands at 320 k-points) on 16 vCPUs, summing to 62 s.", "BoltzTraP2, band interpolation and Boltzmann transport, 2 runs (4 atoms, 10 bands): 10 s (153 irreducible k-points) and 11 s (330 irreducible k-points) on 4 vCPUs (AMD EPYC).", "Together these used 18 vCPU-minutes."]}}